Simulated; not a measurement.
{"formula": "Sc3AlO", "space_group": "Pm-3m", "property": "phonon-limited electrical resistivity", "method": {"name": "Harmonic phonons and their coupling to the electrons by linear response in r²SCAN, without spin–orbit coupling, and then the Boltzmann equation, whose result our own script scales to the converged plasma energy", "program": "dft", "known_error": "In our tests it gave 0.35 to 1.6 times the measured resistivities of 37 compounds, and typically 0.85 times."}, "notes": ["The mesh of phonons stands for a supercell 13 Å wide. The electrons' smearing of 0.4 eV, with which the phonons were calculated, can hide a weak charge-density wave. For the sums over the Fermi surface, the phonons and their coupling were interpolated onto a much denser mesh.", "The wire is a square one along an edge of the cubic cell, whose walls scatter every electron diffusely. Wires in other directions may differ: in our two tests on cubic metals, they gave up to 7% more in NiAl, and about twice as much in ReO₃.", "Spin fluctuations are left out, and if they are strong here they would add to the resistivity.", "In our tests on 20 superconductors, λ in r²SCAN was typically 1.5 times the value inferred from experiment."], "caution": "Some of these results are doubtful; see the notes after them.", "values": {"resistivity_300K_microohm_cm": 31, "resistivity_rise_300K_percent_per_K": 0.4, "resistivity_77K_microohm_cm": 3.1, "resistivity_of_8nm_wire_along_best_of_three_axes_300K_microohm_cm": 50, "current_weighted_mean_free_path_300K_nm": 4.6, "drude_lifetime_300K_fs": 11, "electronic_thermal_conductivity_by_wiedemann_franz_300K_W_per_m_K": 23, "plasma_energy_eV": 3.7, "root_mean_square_fermi_speed_1e6_m_per_s": 0.37, "states_of_both_spins_at_fermi_level_per_eV_per_atom": 0.64, "electron_phonon_coupling_lambda": 0.41, "transport_electron_phonon_coupling": 0.41, "phonon_energy_below_which_half_of_the_transport_coupling_lies_meV": 26, "phonon_energy_below_which_half_of_the_resistivity_at_77K_lies_meV": 22}, "structure": {"cell": {"a": 4.371}, "sites": [["Sc", "3c", 0, 0.5, 0.5], ["Al", "1a", 0, 0, 0], ["O", "1b", 0.5, 0.5, 0.5]], "relaxed_in": "r²SCAN", "starting_structure": "a calculated one, made by putting other elements into a structure from the Materials Project or the Crystallography Open Database and relaxing it with the learned potential PET-OMat"}, "ground_state": {"method": "r²SCAN", "program": "dft", "energy_above_hull_meV_per_atom": 0, "magnetic_order": "none"}, "notes_on_the_results": {"notes": ["In μΩ cm, the resistivity is 1207 times the transport coupling, λ_tr, over the square of the plasma energy in eV, times 0.90 for how fully 300 K excites the phonons, and times 0.97 for the rest: the current favours the states that scatter least, and the bands change within kT of the Fermi level. The rise with temperature and the value at 77 K are by Ziman's formula, which at 77 K lay 10 to 80% above the full Boltzmann equation in our tests.", "The mean free path isn't scaled to the converged plasma energy, and its convergence with the mesh for the Fermi surface wasn't checked. With an eighth of the points on the mesh for the Fermi surface, the resistivity comes out within 1%, and the wire's differs by under 1%. The full mesh's density of states is within 3% of the converged one. The phonons' own mesh wasn't refined. The phonons were calculated directly at none of the wavevectors that would double the primitive cell, so an instability there could be missed."]}, "run_times": {"this_property": ["r²SCAN single point, 2 runs (5 atoms): 4 s (108 k-points) and 4 s (11×11×11 k-mesh) on 4 vCPUs.", "r²SCAN relaxation (5 atoms, 500 k-points, 2 steps): 7 s on 4 vCPUs (Intel Xeon).", "r²SCAN DFPT electron–phonon coupling with its ground state, Boltzmann resistivity and Eliashberg equations (5 atoms, 9×9×9 k-mesh, 3×3×3 q-mesh, 22×22×22 fine k- and q-mesh): 3.7 min on 16 vCPUs (AMD EPYC).", "Together these used 60 vCPU-minutes."]}}